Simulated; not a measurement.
{"formula": "YbNi5", "space_group": "P6/mmm", "property": "Bader charges", "method": {"name": "r²SCAN, with Bader's analysis of the density", "program": "our DFT code", "known_error": "In our tests on over 100 crystals, our DFT code's and VASP's mean charges of an element differed by 0.01 e in the median, and by about 0.3 e at most, in perchlorates, where our DFT code's match a calculation with all the electrons."}, "notes": ["A Bader charge is not an oxidation state: in a salt it's usually smaller, and in an alloy it also counts how the atoms share the space.", "Our own script averages the atoms' charges, and gives any maximum of the density on a bond between two like atoms of a non-metal or metalloid to those atoms.", "Electrons between the atoms, as in an electride, count as an atom's unless the density has a maximum there.", "The values leave out spin–orbit coupling.", "The remaining notes are on the crystal's structure and ground state.", "r²SCAN binds trivalent Yb too weakly, by about 0.6 eV for each Yb atom beyond its usual error, and divalent YbCl₂ by 0.4, in our tests against measurement. It also puts Yb's filled 4f levels too high, which narrows the gap of a compound of divalent Yb or closes it.", "r²SCAN can give a metal moments that are too large, or that the real one lacks, and can choose the wrong order."], "caution": "The crystal's structure or ground state is in some doubt; see the notes after the results.", "values": {"mean_charges_e": {"Yb": 1.49, "Ni": -0.3}, "mean_basin_volumes_Å3": {"Yb": 14.3, "Ni": 12.9}}, "structure": {"cell": {"a": 4.832, "c": 3.899}, "sites": [["Yb", "1a", 0, 0, 0], ["Ni", "2c", "1/3", "2/3", 0], ["Ni", "3g", 0.5, 0, 0.5]], "relaxed_in": "r²SCAN", "starting_structure": "a measured one from the Crystallography Open Database"}, "ground_state": {"method": "r²SCAN", "program": "our DFT code", "energy_above_hull_meV_per_atom": 0, "magnetic_order": "ferromagnetic", "kind_of_order_is_decided_in_this_method": false}, "notes_on_the_results": {"notes": ["The remaining notes are on the crystal's structure and ground state.", "The magnetic order is undecided, since the lowest states are too close to rank with confidence.", "Spin–orbit coupling takes the ground state's density of states at the Fermi level from 1.52 to 1.94 per eV per atom. So large a change may come from a sharp peak, and is then unreliable."]}, "run_times": {"this_property": ["Our DFT code, r²SCAN single point with Bader charges (6 atoms, 1,400 k-points, spin-polarised): 1.7 min on 4 vCPUs (AMD EPYC)."]}}